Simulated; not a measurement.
{"formula": "ScMg2SnC", "space_group": "P4/mmm", "property": "relaxed structure and formation energy", "method": {"name": "r²SCAN", "program": "dft", "known_error": "On alloys and other crystals with few anions or none in our tests, it missed measured formation enthalpies by 0.05 eV per atom and volumes by 1.5% on average. Its competing phases and elements may have used any of our builds. Put on one zero, their energies agreed within 0.13 meV per atom in nine of ten, but about one magnetic run in fifty ended in another state."}, "notes": ["A learned potential took the relaxation's first steps, and DFT finished it. No distortion of lower symmetry was looked for, except any that an order of spins or orbitals brings, so the crystal may be unstable against one.", "The values with spin–orbit coupling rest on a further run, with no atom moved. All the others leave it out.", "The hull is built from a list of measured and predicted phases of these elements, in the same method. Most of those were relaxed by a learned potential and then loosely by DFT, which in a few left the potential's cell as it was.", "In our tests the cohesive energies of 22 transition metals missed by 0.4 eV per atom on average, and a compound carries its elements' errors in proportion.", "The states at the Fermi level are averaged over about 0.1 eV.", "Our list of phases has no other structure of this formula, so none was compared.", "r²SCAN puts grey tin, the reference for Sn, about 0.1 eV per atom too far below white tin, the metal (against the real difference in Mehl et al., arXiv:2010.07168). So a metal's formation energy can be about 0.1 eV too high for each Sn atom, as our fit to measured intermetallics also finds, with a wide scatter. That changes its energy above the hull only where elemental Sn is a competing phase."], "values": {"formation_energy_eV_per_atom": -0.317, "energy_above_hull_meV_per_atom": 98, "cohesive_energy_eV_per_atom": 3.98, "band_gap_eV": 0.0, "states_at_fermi_level_per_eV_per_atom": 0.46, "unenhanced_sommerfeld_coefficient_mJ_per_K2_per_mol_of_atoms": 1.09, "density_g_per_cm3": 4.19, "volume_Å3_per_atom": 17.79, "magnetic_order": "none", "formation_energy_with_spin_orbit_eV_per_atom": -0.318, "band_gap_with_spin_orbit_eV": 0.0, "states_at_fermi_level_with_spin_orbit_per_eV_per_atom": 0.45, "dimensions_of_bonding": 3, "is_polar": false, "nearest_neighbours_Å": {"Mg–C": 2.21, "Sc–C": 2.27, "Sc–Sn": 3.13}, "neighbours": {"Sc": "2 C at 2.27 Å (180° apart), 4 Sn at 3.13 Å and 8 Mg at 3.17 Å", "Mg": "2 C at 2.21 Å (180° apart), 4 Mg at 3.13 Å, 4 Sc at 3.17 Å and 4 Sn at 3.17 Å", "Sn": "4 Sc at 3.13 Å and 8 Mg at 3.17 Å [cuboctahedron]", "C": "4 Mg at 2.21 Å and 2 Sc at 2.27 Å [CMg₄Sc₂ octahedron]"}, "lowest_mixture_of_other_formulas": [{"formula": "Sc2MgSnC", "space_group": "P4/mmm", "share_of_atoms": 0.5, "formation_energy_eV_per_atom": -0.674, "structure_is_from": "Alexandria"}, {"formula": "Mg2Sn", "space_group": "Fm-3m", "share_of_atoms": 0.3, "formation_energy_eV_per_atom": -0.26, "structure_is_from": "the Materials Project"}, {"formula": "C", "share_of_atoms": 0.1}, {"formula": "Mg", "share_of_atoms": 0.1}], "energy_above_that_mixture_meV_per_atom": 98}, "structure": {"cell": {"a": 4.428, "c": 4.535}, "sites": [["Sc", "1a", 0, 0, 0], ["Mg", "2e", 0, 0.5, 0.5], ["Sn", "1c", 0.5, 0.5, 0], ["C", "1b", 0, 0, 0.5]], "relaxed_in": "r²SCAN", "before_relaxation": {"source": "a calculated one from the Alexandria database", "space_group": "P4/mmm", "cell": {"a": 4.443, "c": 4.569}, "sites": [["Sc", "1a", 0, 0, 0], ["Mg", "2e", 0, 0.5, 0.5], ["Sn", "1c", 0.5, 0.5, 0], ["C", "1b", 0, 0, 0.5]]}}, "notes_on_the_results": {"notes": ["The formation energy is relative to hcp Sc (ferromagnetic in r²SCAN, unlike the real metal; the moments lower that metal by about 40 meV per Sc atom), hcp Mg, grey Sn and graphite.", "No lower state came from starting with parallel or opposed spins."]}, "run_times": {"relaxation_and_ground_state": ["The learned potential PET-MAD, first guess at the structure, which DFT may not use (5 atoms): 14 s on 4 vCPUs (AMD EPYC).", "r²SCAN single point, 13 runs: from 5 s (5 atoms, 392 k-points, light settings) to 26 s (10 atoms, 192 k-points, spin-polarised, light settings) on 4 vCPUs (Intel Xeon), summing to 2.2 min.", "r²SCAN relaxation, 2 runs (5 atoms, 4 steps): 19 s (400 k-points) and 19 s (972 k-points) on 4 vCPUs (Intel Xeon).", "r²SCAN single point with band energies (5 atoms, 490 k-points, bands at 224 k-points): 7 s on 4 vCPUs (Intel Xeon).", "r²SCAN single point with density of states (5 atoms, 250 k-points, 2,000-point k-mesh for the density of states): 8 s on 4 vCPUs (Intel Xeon).", "r²SCAN+SOC single point with density of states (5 atoms, 250 k-points, 2,000-point k-mesh for the density of states): 15 s on 16 vCPUs (Intel Xeon).", "Together these used 17 vCPU-minutes."]}}